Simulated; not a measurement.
{"material": "amorphous Hf₅₀Zr₂₇Al₁₃Nb₁₀ oxide", "family": "amorphous high-κ oxides", "design": {"base": "Hf", "second": "Al", "second_percent": 13, "third": "Nb", "third_percent": 10, "fourth": "Zr", "fourth_percent": 27, "nitrogen": 0}, "nominal_atomic_percent": {"Al": 4.36, "Hf": 16.75, "Nb": 3.35, "O": 66.5, "Zr": 9.05}, "method": "One cell of this glass, which learned potentials quenched from the melt and DFT then relaxed. One cell's values scatter about the glass's. Springs kept the hot anions from pairing. So fast a quench leaves more disorder than a real glass has, and the composition may really crystallise or unmix. VASP then calculated the cells in r²SCAN+rVV10 at one k-point, without spin. A cell counts as relaxed if no force is over 0.15 eV/Å. A learned potential proposes how the ions follow a strain or a field, and directions in which it slides are pinned. That can leave one cell's modulus a fifth too high. The moduli are Voigt's averages, an upper bound. Neighbours are counted within 1.32 times the cation's usual distance to its three nearest anions, and their means are over the cations. The mean bond length averages each kind of bond's median. The formation energy is from the elements' crystals and molecules, whose runs had their own cutoff and k-meshes, with no correction. The electrons' responses are plain r²SCAN's. The spectrum is of independent electrons on a finer mesh, with the empty bands raised by HSE06's shift. Tauc's line is fitted where α is 30,000 to 200,000 per cm, and no gap is given where it ends well below the cells' lowest transitions. The index is at 633 nm, from ε∞ in a finite field, with that spectrum's dispersion.", "check_against_measurements": {"summary": "Against measurements on dense films and bulk glasses of oxides and oxynitrides, this method's mean error, and its root-mean-square error in a change, were: density 1% low and 5% (45 cases); Young's modulus 18% low and 21% (29 cases); index 1% high and 3% (34 cases); dielectric constant κ 3% low and 37% (76 cases); Tauc gap 13% low and 23% (31 cases, and 1 with no value). Over amorphous materials of all sorts, they were 1% high and 2% for 50 bond lengths, and 1% high and 13% for 53 coordination numbers. No formation energy or thermal conductivity was compared.", "properties": {"density": {"bar": "met", "least_change_taken_as_resolved": "12%"}, "Young's modulus": {"bar": "missed, with an error in a change of 21% (23% among films), against a bar of 11% and 64% for predicting no change", "least_change_taken_as_resolved": "26%"}, "refractive index": {"bar": "missed, with an error in a change of 4.1% among films, against a bar of 3.5% and 19% for predicting no change", "least_change_taken_as_resolved": "7%"}, "dielectric constant κ": {"bar": "missed, with an error in a change of 37% (45% among films), against a bar of 15% and 90% for predicting no change", "least_change_taken_as_resolved": "57%"}, "Tauc gap": {"bar": "missed, with an error in a change of 23%, against a bar of 9% and 39% for predicting no change", "least_change_taken_as_resolved": "26%"}, "mean bond length": {"bar": "missed, with an error in a change of 2.7% among films, against a bar of 2% and 22% for predicting no change", "least_change_taken_as_resolved": "4%"}, "mean coordination number": {"bar": "missed, with an error in a change of 13% (15% among films), against a bar of 10% and 69% for predicting no change", "least_change_taken_as_resolved": "17%"}}}, "atoms_in_the_cell": {"Al": 4, "Hf": 17, "Nb": 4, "O": 68, "Zr": 9}, "density_g_per_cm3": 7.076, "youngs_modulus_gpa": 141.584, "mean_coordination": 6.176, "mean_bond_length_angstrom": 2.067, "formation_energy_ev_per_atom": -3.542, "static_dielectric_constant": 17.743, "refractive_index": 2.089, "tauc_gap_ev": 4.592, "bulk_modulus_gpa": 122.864, "shear_modulus_gpa": 54.125, "electronic_dielectric_constant": 4.221, "hse06_gap_between_levels_at_gamma_ev": 4.405, "failures": [], "structure_from_the_learned_potential": {"cubic_cell_side_angstrom": 10.838, "positions_angstrom": {"Al": [[2.555, 2.458, 1.806], [1.597, 5.497, 10.032], [0.962, 8.818, 5.77], [6.675, 6.988, 8.096]], "Hf": [[2.299, 5.114, 3.996], [10.658, 9.626, 2.378], [5.646, 3.793, 6.541], [7.49, 6.306, 5.287], [6.392, 0.295, 4.885], [3.85, 10.026, 6.684], [5.538, 1.403, 0.979], [3.411, 10.685, 3.411], [2.065, 2.183, 5.438], [3.168, 2.99, 8.595], [6.808, 6.614, 2.127], [10.138, 5.781, 1.87], [9.799, 0.313, 5.043], [9.924, 4.344, 4.55], [0.549, 10.776, 8.258], [5.502, 3.238, 3.496], [2.894, 8.068, 1.484]], "Nb": [[10.701, 6.065, 7.684], [7.235, 4.057, 9.662], [2.962, 0.109, 10.248], [8.427, 9.47, 7.596]], "O": [[7.548, 5.709, 8.895], [5.717, 4.445, 10.649], [0.333, 4.503, 8.792], [10.452, 0.65, 3.084], [9.632, 9.686, 9.226], [9.355, 5.395, 6.261], [3.532, 0.538, 1.24], [4.409, 8.119, 6.56], [9.193, 9.952, 0.879], [0.557, 7.19, 6.356], [3.82, 3.63, 4.664], [0.36, 4.971, 0.404], [2.512, 6.486, 0.344], [7.729, 0.212, 8.445], [6.109, 2.205, 5.225], [3.226, 6.185, 5.515], [1.272, 10.191, 10.096], [4.205, 10.376, 8.747], [3.594, 9.095, 10.737], [4.335, 2.949, 1.661], [2.062, 3.292, 7.033], [5.197, 0.946, 3.125], [9.91, 7.086, 8.931], [8.095, 10.49, 5.976], [4.607, 2.175, 7.441], [2.27, 1.603, 3.323], [4.243, 4.617, 7.813], [10.612, 9.282, 4.379], [2.438, 4.253, 2.189], [9.584, 1.769, 0.781], [6.056, 10.549, 10.736], [6.736, 4.482, 4.828], [5.777, 10.757, 6.876], [5.023, 6.988, 0.946], [4.34, 1.764, 10.032], [6.259, 7.324, 4.013], [1.848, 6.429, 8.489], [5.589, 5.037, 2.48], [7.364, 8.427, 9.169], [8.532, 6.097, 3.521], [0.526, 1.009, 6.143], [10.489, 7.772, 1.342], [8.879, 3.866, 10.402], [7.734, 7.824, 6.778], [4.271, 8.954, 2.608], [6.949, 2.474, 2.137], [1.859, 9.562, 7.222], [5.085, 7.25, 8.908], [2.501, 9.03, 4.782], [8.413, 6.221, 0.86], [2.906, 4.288, 10.133], [2.153, 1.167, 8.664], [9.623, 3.901, 2.576], [3.334, 0.657, 5.403], [4.938, 9.76, 4.756], [10.189, 1.465, 9.112], [0.934, 3.729, 4.729], [8.011, 0.346, 3.645], [9.309, 2.422, 4.728], [7.148, 8.311, 0.975], [6.051, 5.925, 6.727], [10.206, 9.678, 6.826], [1.749, 9.597, 2.177], [1.541, 2.158, 0.388], [0.382, 5.853, 3.596], [3.175, 6.669, 2.981], [7.015, 1.914, 10.29], [6.902, 3.142, 7.966]], "Zr": [[8.921, 8.099, 10.748], [8.853, 1.985, 2.659], [10.746, 3.036, 10.391], [4.21, 7.795, 4.459], [3.651, 6.486, 7.537], [4.056, 5.054, 0.934], [5.572, 8.563, 10.471], [8.715, 0.547, 10.27], [5.804, 0.999, 8.628]]}}, "structure_relaxed_by_dft": {"cubic_cell_side_angstrom": 10.837, "positions_angstrom": {"Al": [[2.577, 2.426, 1.798], [1.587, 5.489, 10.038], [0.96, 8.821, 5.773], [6.668, 6.993, 8.087]], "Hf": [[2.303, 5.107, 3.991], [10.651, 9.619, 2.376], [5.644, 3.789, 6.538], [7.498, 6.3, 5.283], [6.387, 0.297, 4.885], [3.849, 10.016, 6.685], [5.547, 1.411, 0.978], [3.413, 10.683, 3.416], [2.084, 2.186, 5.437], [3.174, 2.996, 8.6], [6.795, 6.625, 2.124], [10.125, 5.779, 1.874], [9.805, 0.316, 5.039], [9.933, 4.341, 4.554], [0.551, 10.782, 8.243], [5.513, 3.243, 3.496], [2.873, 8.068, 1.486]], "Nb": [[10.71, 6.065, 7.685], [7.233, 4.061, 9.671], [2.938, 0.131, 10.26], [8.415, 9.481, 7.589]], "O": [[7.531, 5.718, 8.908], [5.708, 4.435, 10.658], [0.341, 4.502, 8.803], [10.449, 0.643, 3.073], [9.623, 9.69, 9.204], [9.347, 5.4, 6.253], [3.529, 0.567, 1.257], [4.418, 8.113, 6.558], [9.198, 9.944, 0.858], [0.57, 7.187, 6.355], [3.821, 3.628, 4.664], [0.359, 4.948, 0.421], [2.494, 6.49, 0.344], [7.721, 0.219, 8.442], [6.121, 2.21, 5.226], [3.235, 6.169, 5.514], [1.262, 10.186, 10.09], [4.193, 10.378, 8.752], [3.591, 9.125, 10.765], [4.346, 2.952, 1.669], [2.067, 3.298, 7.036], [5.207, 0.944, 3.132], [9.899, 7.086, 8.927], [8.096, 10.51, 5.976], [4.598, 2.174, 7.427], [2.262, 1.598, 3.329], [4.252, 4.617, 7.823], [10.62, 9.275, 4.374], [2.432, 4.229, 2.189], [9.599, 1.762, 0.776], [6.062, 10.552, 10.736], [6.727, 4.484, 4.814], [5.781, 10.752, 6.876], [5.003, 6.995, 0.946], [4.343, 1.771, 10.032], [6.252, 7.312, 4.012], [1.839, 6.423, 8.494], [5.588, 5.042, 2.481], [7.356, 8.428, 9.156], [8.53, 6.103, 3.512], [0.549, 0.999, 6.138], [10.493, 7.766, 1.341], [8.884, 3.855, 10.402], [7.716, 7.835, 6.762], [4.258, 8.952, 2.613], [6.951, 2.476, 2.136], [1.866, 9.557, 7.224], [5.076, 7.254, 8.903], [2.505, 9.04, 4.793], [8.404, 6.219, 0.857], [2.901, 4.286, 10.144], [2.161, 1.166, 8.651], [9.613, 3.899, 2.586], [3.357, 0.656, 5.405], [4.943, 9.748, 4.756], [10.189, 1.465, 9.101], [0.943, 3.735, 4.75], [8.019, 0.338, 3.649], [9.323, 2.412, 4.728], [7.14, 8.312, 0.968], [6.059, 5.918, 6.726], [10.207, 9.685, 6.81], [1.745, 9.612, 2.184], [1.58, 2.109, 0.36], [0.38, 5.843, 3.594], [3.16, 6.665, 2.976], [7.014, 1.919, 10.293], [6.893, 3.144, 7.977]], "Zr": [[8.909, 8.086, 10.734], [8.86, 1.985, 2.659], [10.753, 3.025, 10.39], [4.217, 7.794, 4.458], [3.644, 6.479, 7.53], [4.045, 5.054, 0.944], [5.554, 8.569, 10.465], [8.711, 0.552, 10.264], [5.793, 1.009, 8.62]]}}, "run_times": ["melt and quench on the learned potential PET-MAD-S 1.6 (with VASP's single points, to correct its pressure), 6 runs (99 to 102 atoms): 5,184 to 6,758 s each on 4 vCPUs (AMD EPYC, Intel Xeon).", "r²SCAN+rVV10 relaxation in VASP, 6 runs (99 to 102 atoms): 415 to 1,597 s each on 16 vCPUs (AMD EPYC, Intel Xeon).", "r²SCAN response to a field in VASP, 4 runs (101 to 102 atoms): 1,409 to 2,681 s each on 16 vCPUs (AMD EPYC, Intel Xeon).", "r²SCAN+rVV10 force constants in VASP, 4 runs (101 to 102 atoms): 497 to 867 s each on 16 vCPUs (AMD EPYC).", "r²SCAN+rVV10 elastic constants in VASP, 6 runs (99 to 102 atoms): 1,110 to 1,604 s each on 16 vCPUs (AMD EPYC).", "HSE06 levels in VASP, 4 runs (101 to 102 atoms): 192 to 294 s each on 16 vCPUs (AMD EPYC, Intel Xeon).", "r²SCAN optical spectrum in VASP, 4 runs (101 to 102 atoms): 712 to 1,448 s each on 16 vCPUs (AMD EPYC, Intel Xeon)."]}